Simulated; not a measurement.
{"property": "binding energies and charge levels of a defect pair", "host": "germanium", "formula": "Ge", "space_group": "Fd-3m", "defect": "Sn on a site of Ge next to an interstitial H", "symbol": "Sn_Ge–H_i", "method": "The defects' values and the gaps are calculated by DFT, and not measured. The main ones are the hybrid HSE06's, with r²SCAN's beside them where those were obtained. The program is the DFT code, a plane-wave PAW code, at 420 eV, with one mean-value k-point in each supercell. In every functional the cell is held at r²SCAN's lattice, and the host's sites and the distances between them are r²SCAN's. At each charge r²SCAN relaxed many starts in the small cell (sites, bonds made or broken, spins and random moves), and the best of those in the main cell. HSE06 then relaxed the best few at the charges that might be stable, with further starts where a carrier might settle on one atom. In the main cell the lowest states' energies add r²SCAN's change from that k-point to a 2×2×2 mesh. Charged cells have Kumagai and Oba's correction (Phys. Rev. B 89, 195205), by our own code, with the static permittivity. Band edges are the perfect crystal's in the same functional, a hybrid's from a coarse mesh plus r²SCAN's change to a fine one, and they aren't shifted to the measured gap. As a check of the size, r²SCAN's lowest structures were relaxed again in the large cell. There is no spin–orbit coupling, dispersion term or vibrational energy. Each run's spin is collinear and fixed. Open shells with no net spin were tried only on dangling bonds in a covalent crystal, or where some moments had turned over by themselves. Holes on separate anions were mostly tried only with parallel spins, so their net spin is undecided.", "known_error": "Against 60 measured levels of pairs, most of them in Si and none a deep one in an oxide, this method's HSE06 missed by 0.09 eV on average and by at most 0.42, so close levels or spins may be in the wrong order, and 14 of the 60 came out metastable or at or beyond a band's edge. Against 18 measured binding energies HSE06 missed by 0.21 eV on average and by at most 0.74, nearly always binding too strongly. Other functionals' values weren't checked against measurements. Levels in wide-gap oxides and nitrides are probably less sure, since they move with the share of exact exchange. The large cell moved about 95% of r²SCAN's levels and bindings by 0.09 eV or less, though it tends to move a layered host's further. Searching 61 defects again, with three times the random moves, found a lower state in HSE06 for 5 of them, by 0.2 to 0.5 eV, and at 7 of 183 stable charges.", "definitions": "The two parts are nearest neighbours of their kinds of site, and an interstitial lies beside its partner or on an atom beside it. A binding energy is the separate parts' energy less the pair's, so it's positive where they attract. At a fixed charge the parts share it in the cheapest way that their counted states allow, which may leave a hole (h⁺) or an electron (e⁻) to the crystal. At a given Fermi level each has its own stable charge, and electrons come and go at that level. A neutral defect is the lowest of its neutral state and its charged ones with their carriers given to the crystal, at the band's edge or self-trapped. Each charge has the lowest sites, shape and spin that were found for it, so a level may join states on unlike sites. Levels are thermodynamic. Stable charges, structures and unlabelled values are HSE06's. A level at or just beyond an edge is of a localised state, and may lie inside the real gap, above all where HSE06's is too narrow. Another functional's values are for the same charges, from its own valence band, and may lie outside its own gap. They're left out where no such state was obtained in it, or its lowest isn't counted. A state isn't counted if a carrier has over 30% of its weight spread on the far half of the atoms, so shallow, hydrogen-like levels are missing, and such a donor or acceptor shows as charged across the gap. Nor is one in which the host breaks down at an extreme charge, by joining its anions with more holes than the parts bring or by further atoms leaving their sites, though most that have a milder charge's shape do count, as do most pairs with v_O at +2. Such states weren't searched in full. A state's energy is its cell's less the perfect cell's, with its electrons exchanged at the valence band's top and no reservoir for its atoms. Its nearest atoms are in Å from its middle. An atom's moment is the spin in its share of the cell, which can be a neighbour's dangling bond's. A small v is a vacancy.", "notes_with_values_in_HSE06_unless_they_name_another_method": [], "band_gap_eV": {"HSE06": 0.75, "r2SCAN": 0.35}, "binding_energies": {"at_fixed_charge": [{"reaction": "Sn_Ge(0) + H_i(+1) → Sn_Ge–H_i(+1)", "binding_eV": {"HSE06": -0.04, "r2SCAN": -0.04, "r2SCAN_in_the_large_cell": -0.03}}, {"reaction": "Sn_Ge(0) + H_i(-1) → Sn_Ge–H_i(-1)", "binding_eV": {"HSE06": 0.05, "r2SCAN": 0.05, "r2SCAN_in_the_large_cell": 0.05}}], "by_fermi_level_in_HSE06": [{"fermi_level": "the valence band's top", "reaction": "Sn_Ge(0) + H_i(+1) → Sn_Ge–H_i(+1)", "binding_eV": {"HSE06": -0.04}}, {"fermi_level": "mid-gap", "reaction": "Sn_Ge(0) + H_i(+1) → Sn_Ge–H_i(+1)", "binding_eV": {"HSE06": -0.04}}, {"fermi_level": "the conduction band's bottom", "reaction": "Sn_Ge(0) + H_i(-1) → Sn_Ge–H_i(-1)", "binding_eV": {"HSE06": 0.05}}], "between_neutral_defects_in_HSE06": {"binding_eV": {"HSE06": 0.06}, "with_their_carriers_in_the_crystal": []}}, "stable_charges_in_HSE06": [1, -1], "charge_transition_levels": [{"transition": "(+1/-1)", "above_valence_band_eV": {"HSE06": 0.41, "r2SCAN": 0.24, "r2SCAN_in_the_large_cell": 0.25}, "below_conduction_band_in_HSE06_eV": 0.34}], "levels_of_metastable_charges_between": [{"transition": "(+1/0)", "above_valence_band_eV": {"HSE06": 0.56, "r2SCAN": 0.37}, "below_conduction_band_in_HSE06_eV": 0.18}, {"transition": "(0/-1)", "above_valence_band_eV": {"HSE06": 0.25, "r2SCAN": 0.11}, "below_conduction_band_in_HSE06_eV": 0.5}], "parts_alone": {"Sn_Ge": {"stable_charges_in_HSE06": [0], "charge_transition_levels": []}, "H_i": {"stable_charges_in_HSE06": [1, -1], "charge_transition_levels": [{"transition": "(+1/-1)", "above_valence_band_eV": {"HSE06": 0.45, "r2SCAN": 0.28, "r2SCAN_in_the_large_cell": 0.29}, "below_conduction_band_in_HSE06_eV": 0.3}], "levels_of_metastable_charges_between": [{"transition": "(+1/0)", "above_valence_band_eV": {"HSE06": 0.67}, "below_conduction_band_in_HSE06_eV": 0.08}, {"transition": "(0/-1)", "above_valence_band_eV": {"HSE06": 0.23}, "below_conduction_band_in_HSE06_eV": 0.52}]}}, "states": [{"method": "HSE06, with r²SCAN's change to the finer mesh in its energy", "charge": 1, "stable_for_fermi_levels_eV": [0.0, 0.41], "net_spin_μB": 0, "structure": "One H lies between the sites, with 2 Ge at 1.65 Å. One Sn lies on a 4-fold site of Ge, with 4 Ge at 2.58 to 2.59 Å. Those two atoms are 3.35 Å apart. Of the host's other atoms, these have drawn apart: Ge–Ge from 2.46 to 3.30 Å.", "energy_eV": {"HSE06": -1746.883}, "of_which_Kumagai_Oba_correction_eV": 0.098, "nearest_atoms": ["H -0.45 -1.15 -1.13", "Sn 0.45 1.15 1.13", "Ge -1.36 -0.16 -0.17", "Ge 0.65 -2.00 -2.02", "Ge 1.90 -0.43 2.58", "Ge 1.91 2.60 -0.44", "Ge -1.10 2.61 2.59", "Ge -1.04 -3.25 -3.27", "Ge -2.54 -1.82 1.15", "Ge -2.54 1.15 -1.83", "Ge 1.89 -3.24 -0.31", "Ge 1.88 -0.29 -3.25"], "next_state_found": {"method": "HSE06", "higher_by_eV": {"HSE06": 0.57}, "net_spin_μB": 0, "structure": "One H lies between the sites, with 1 Ge at 1.60 Å. One Sn lies on a 4-fold site of Ge, with 4 Ge at 2.60 to 3.03 Å. Those two atoms are 4.63 Å apart."}}, {"method": "HSE06, with r²SCAN's change to the finer mesh in its energy", "charge": 0, "stable_for_fermi_levels_eV": null, "net_spin_μB": 1, "structure": "One H lies between the sites, with 1 Ge at 1.63 Å. One Sn lies on a 4-fold site of Ge, with 4 Ge at 2.60 to 2.86 Å. Those two atoms are 4.48 Å apart. Its largest moments, in μB, are 0.27 on Sn and 0.14 on H.", "energy_eV": {"HSE06": -1746.319}, "of_which_Kumagai_Oba_correction_eV": 0}, {"method": "HSE06, with r²SCAN's change to the finer mesh in its energy", "charge": -1, "stable_for_fermi_levels_eV": [0.41, 0.75], "net_spin_μB": 0, "structure": "One H lies between the sites, with 1 Ge at 1.66 Å. One Sn lies 0.30 Å from a 4-fold site of Ge, with 4 Ge at 2.62 to 2.83 Å. Those two atoms are 4.49 Å apart.", "energy_eV": {"HSE06": -1746.073}, "of_which_Kumagai_Oba_correction_eV": 0.042, "nearest_atoms": ["H -1.30 -1.30 1.30", "Sn 1.30 1.30 -1.30", "Ge -0.34 -0.34 0.34", "Ge 0.06 -2.82 2.82", "Ge -2.82 0.07 2.82", "Ge -2.82 -2.82 -0.07", "Ge 2.91 2.91 -0.03", "Ge 0.03 2.91 -2.91", "Ge 2.91 0.03 -2.91", "Ge 1.54 -1.43 1.43", "Ge -1.43 1.54 1.43", "Ge -1.43 -1.43 -1.54", "Ge -4.20 -1.36 1.36", "Ge -1.36 -1.36 4.20", "Ge -1.36 -4.20 1.36"], "next_state_found": {"method": "HSE06, with r²SCAN's change to the finer mesh in its energy", "higher_by_eV": {"HSE06": 0.13}, "net_spin_μB": 0, "structure": "One H lies between the sites, with 1 Sn at 1.95 Å and 9 Ge at 2.51 to 2.95 Å. One Sn lies 0.40 Å from a 4-fold site of Ge, with 1 H at 1.95 Å and 4 Ge at 2.57 to 2.74 Å. Those two atoms are 1.95 Å apart."}}], "search": {"charges_tried": [-3, -2, -1, 0, 1, 2, 3], "r2SCAN_relaxations_in_the_small_cell": 322, "r2SCAN_relaxations_in_the_main_cell": 20, "HSE06_relaxations": 8}, "host_crystal": {"lattice": "relaxed in r²SCAN", "primitive_cell_Å": ["0.0000 2.8377 -2.8377", "-2.8373 -2.8377 0.0000", "0.0000 2.8377 2.8377"], "atoms_Å": ["Ge -2.1280 0.7094 -2.1283", "Ge -0.7093 2.1283 2.1283"], "static_permittivity_in_r2SCAN_xx_yy_zz": [17.6, 17.6, 17.6], "supercells": {"small": {"atoms": 64, "nearest_image_Å": 11.3}, "main": {"atoms": 216, "nearest_image_Å": 17.0, "matrix": [[3, 6, 3], [3, 0, 3], [3, 0, -3]], "k_point": [0.23, -0.23, -0.25]}, "large": {"atoms": 440, "nearest_image_Å": 23.7}}}, "run_times": ["search of many r²SCAN relaxations, four at a time, in the small cell, 10 runs (64 to 65 atoms): 1,064 to 2,088 s each on 16 vCPUs (AMD EPYC).", "r²SCAN relaxation, in the main cell: 79 s on 32 vCPUs (AMD EPYC).", "r²SCAN relaxation, in the main cell, 20 runs: 6 to 13 s each on one H100.", "HSE06 band edges, in the primitive cell (2 atoms): 10 s on 32 vCPUs (AMD EPYC).", "r²SCAN band edges, in the primitive cell, 2 runs (2 atoms): 6 to 20 s each on 32 vCPUs (AMD EPYC).", "HSE06 relaxation, in the main cell, 9 runs: 16 to 53 s each on one H100.", "r²SCAN single point, in the main cell on 2×2×2 k-points: 239 s on 32 vCPUs (AMD EPYC).", "r²SCAN single point, in the main cell on 2×2×2 k-points, 15 runs: 11 to 21 s each on one H100.", "r²SCAN single point, in the main cell, 7 runs: 5 to 8 s each on one H100.", "r²SCAN relaxation, in the large cell, 3 runs: 14 to 23 s each on one H100."]}